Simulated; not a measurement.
{"formula": "Y3ScRh", "space_group": "C2/m", "property": "magnetic ground state among collinear orders", "method": {"name": "r²SCAN", "program": "dft", "known_error": "On metals with no moment on V to Ni or in an f shell in our tests, it told rightly whether a magnet has a net moment or is an antiferromagnet in 4 of 7, gave moments to 7 of 18 that have no magnetic order, and made weak magnets' moments several times too large. Its competing phases and elements may have used any of our builds. Put on one zero, their energies agreed within 0.13 meV per atom in nine of ten, but about one magnetic run in fifty ended in another state."}, "notes": ["The moments are spins alone, and a site's is that within a sphere whose radius is about 0.4 of its atom's shortest bond.", "A label such as Y1 counts that element's sites, in the structure's order.", "The polarisation is averaged over about 0.1 eV."], "caution": "Some of these results are doubtful; see the notes after them.", "structure": {"cell": {"a": 11.469, "b": 8.584, "c": 8.005, "beta": 134.08}, "sites": [["Y", "4i", 0.0517, 0, 0.2649], ["Y", "8j", 0.2422, 0.3013, 0.2054], ["Sc", "4i", 0.4513, 0, 0.6501], ["Rh", "4i", 0.2574, 0, 0.1392]], "relaxed_in": "r²SCAN", "starting_structure": "a calculated one from the Alexandria database"}, "values": {"magnetic_order": "ferromagnetic", "kind_of_order_is_decided_in_this_method": false, "net_moment_μB_per_formula_unit": 0.99, "magnetisation_T": 0.082, "site_moments_μB": {"Y1": 0.07, "Y2": 0.07, "Sc": 0.1}, "spin_polarisation_at_fermi_level_percent": 11, "list_of_orders": [{"order": "parallel spins", "energy_meV_per_magnetic_atom": 0}, {"order": "no moments", "energy_meV_per_magnetic_atom": 16.1}]}, "ground_state": {"method": "r²SCAN", "program": "dft", "energy_above_hull_meV_per_atom": 73}, "notes_on_the_results": {"notes": ["By their coarse meshes of k-points, the list's energies can be several meV off.", "The magnetic order is undecided, since a rougher run with opposed spins, which are slight within the atomic spheres, ended near or below parallel spins and wasn't followed up. The values are for the lowest of the other states. DFT often gives a metal weak moments that the real one lacks, so this one's may not be real.", "No state is clearly lower than this one, of those found from 11 collinear starts. The list's distances and energies, per Y or Sc atom, are from rougher runs with fewer k-points, on the structure relaxed from parallel spins. With the two compared states relaxed and with the full k-points, the best other state lies 16.4 meV per Y or Sc atom higher. One rougher run, whose opposed spins are slight within the atomic spheres, ended 2.8 meV per Y or Sc atom above parallel spins, and isn't counted among the other states. So parallel spins may lead by less or not at all."]}}